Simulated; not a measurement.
{"formula": "Ca3Fe2Re2O12", "space_group": "P1", "property": "band gap", "method": {"name": "HSE06, without phonons or spin–orbit coupling, but for the values that name the coupling", "program": "dft", "known_error": "In our tests on 44 magnetic insulators of 3d metals, HSE06 missed the measured gap, mostly an edge of absorption, by 0.7 eV on average, and was usually too wide."}, "notes": ["Whether the gap is direct is judged in the zone of the magnetic cell, which is twice as large as the crystal's primitive cell and folds its bands.", "That is with the moments along c, and is only an estimate, since a magnet's band edges may be other states in the two methods.", "The remaining notes are on the crystal's structure and ground state.", "r²SCAN+U can choose the wrong magnetic order, or give one to a crystal that really has none."], "caution": "The crystal's structure or ground state is in some doubt; see the notes after the results.", "structure": {"cell": {"a": 5.359, "b": 5.487, "c": 7.716, "alpha": 90.3, "beta": 90.22, "gamma": 89.65}, "sites": [["Ca", "1a", 0, 0, 0], ["Ca", "1a", 0.0168, 0.1062, 0.5056], ["Ca", "1a", 0.5246, 0.4927, 0.0032], ["Fe", "1a", 0.0106, 0.5503, 0.7468], ["Fe", "1a", 0.5156, 0.0365, 0.2551], ["Re", "1a", 0.0179, 0.5549, 0.258], ["Re", "1a", 0.5048, 0.0424, 0.7442], ["O", "1a", 0.1013, 0.5724, 0.013], ["O", "1a", 0.1836, 0.8486, 0.2885], ["O", "1a", 0.2111, 0.8614, 0.7162], ["O", "1a", 0.2907, 0.3538, 0.2848], ["O", "1a", 0.315, 0.3198, 0.7102], ["O", "1a", 0.428, 0.0743, 0.9892], ["O", "1a", 0.5913, 0.0197, 0.5158], ["O", "1a", 0.6973, 0.7728, 0.8056], ["O", "1a", 0.732, 0.7502, 0.195], ["O", "1a", 0.7956, 0.2444, 0.7912], ["O", "1a", 0.818, 0.2761, 0.207], ["O", "1a", 0.9359, 0.5367, 0.4855]], "relaxed_in": "r²SCAN+U (U = 2.5 eV on Fe)", "starting_structure": "a calculated one from the Materials Project"}, "values": {"band_gap_eV": 0.96, "gap_type": "indirect", "least_direct_gap_eV": 1.05, "band_gap_with_spin_orbit_eV": 0.85, "sizes_of_the_largest_moments_within_atomic_spheres_μB": {"Fe": 3.55}}, "ground_state": {"method": "r²SCAN+U", "program": "dft", "energy_above_hull_meV_per_atom": 29, "band_gap_eV": 0.65, "band_gap_with_spin_orbit_eV": 0.54, "magnetic_order": "antiferromagnetic"}, "notes_on_the_results": {"notes": ["The gap with spin–orbit coupling is HSE06's, less the 0.11 eV that the coupling takes from the gap in r²SCAN+U on this structure.", "The remaining notes are on the crystal's structure and ground state.", "The ground state's band edges weren't searched for again with spin–orbit coupling, so its gap with that may be too wide."]}, "run_times": {"this_property": ["HSE06 single point with band energies, 2 runs (38 atoms, 16 k-points, bands at 3 k-points, spin-polarised): 1.9 to 4.5 min each on 16 vCPUs.", "PBEsol+U single point, 2 runs (38 atoms, 8 k-points, spin-polarised): 14 to 23 s each on 4 vCPUs (AMD EPYC 9R45).", "PBEsol+U search for the lowest filling of the orbitals (38 atoms, 8 k-points, spin-polarised, light settings): 2.6 min on 4 vCPUs (Intel Xeon 6975P-C).", "Together these used 1.9 vCPU-hours."]}}